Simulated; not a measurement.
{"material": "amorphous Si₇₃La₁₂Al₁₀B₅ oxide", "family": "silicate glasses and oxynitrides", "design": {"base": "Si", "second": "La", "second_percent": 12, "third": "Al", "third_percent": 10, "fourth": "B", "fourth_percent": 5, "nitrogen": 0}, "nominal_atomic_percent": {"Al": 3.49, "B": 1.75, "La": 4.19, "O": 65.1, "Si": 25.48}, "method": "One cell of this glass, which learned potentials quenched from the melt and DFT then relaxed. One cell's values scatter about the glass's. Springs kept the hot anions from pairing. So fast a quench leaves more disorder than a real glass has, and the composition may really crystallise or unmix. VASP then calculated the cells in r²SCAN+rVV10 at one k-point, without spin. A cell counts as relaxed if no force is over 0.15 eV/Å. A learned potential proposes how the ions follow a strain or a field, and directions in which it slides are pinned. That can leave one cell's modulus a fifth too high. The moduli are Voigt's averages, an upper bound. Neighbours are counted within 1.32 times the cation's usual distance to its three nearest anions, and their means are over the cations. The mean bond length averages each kind of bond's median. The formation energy is from the elements' crystals and molecules, whose runs had their own cutoff and k-meshes, with no correction. The electrons' responses are plain r²SCAN's. The spectrum is of independent electrons on a finer mesh, with the empty bands raised by HSE06's shift. Tauc's line is fitted where α is 30,000 to 200,000 per cm, and no gap is given where it ends well below the cells' lowest transitions. The index is at 633 nm, from ε∞ in a finite field, with that spectrum's dispersion.", "check_against_measurements": {"summary": "Against measurements on dense films and bulk glasses of oxides and oxynitrides, this method's mean error, and its root-mean-square error in a change, were: density 1% low and 5% (45 cases); Young's modulus 18% low and 21% (29 cases); index 1% high and 3% (34 cases); dielectric constant κ 3% low and 37% (76 cases); Tauc gap 13% low and 23% (31 cases, and 1 with no value). Over amorphous materials of all sorts, they were 1% high and 2% for 50 bond lengths, and 1% high and 13% for 53 coordination numbers. No formation energy or thermal conductivity was compared.", "properties": {"density": {"bar": "met", "least_change_taken_as_resolved": "12%"}, "Young's modulus": {"bar": "missed, with an error in a change of 21% (23% among films), against a bar of 11% and 64% for predicting no change", "least_change_taken_as_resolved": "26%"}, "refractive index": {"bar": "missed, with an error in a change of 4.1% among films, against a bar of 3.5% and 19% for predicting no change", "least_change_taken_as_resolved": "7%"}, "dielectric constant κ": {"bar": "missed, with an error in a change of 37% (45% among films), against a bar of 15% and 90% for predicting no change", "least_change_taken_as_resolved": "57%"}, "Tauc gap": {"bar": "missed, with an error in a change of 23%, against a bar of 9% and 39% for predicting no change", "least_change_taken_as_resolved": "26%"}, "mean bond length": {"bar": "missed, with an error in a change of 2.7% among films, against a bar of 2% and 22% for predicting no change", "least_change_taken_as_resolved": "4%"}, "mean coordination number": {"bar": "missed, with an error in a change of 13% (15% among films), against a bar of 10% and 69% for predicting no change", "least_change_taken_as_resolved": "17%"}}}, "atoms_in_the_cell": {"Al": 4, "B": 2, "La": 4, "O": 65, "Si": 25}, "density_g_per_cm3": 2.754, "youngs_modulus_gpa": 61.65, "mean_coordination": 4.229, "mean_bond_length_angstrom": 1.806, "formation_energy_ev_per_atom": -3.042, "static_dielectric_constant": 5.528, "refractive_index": 1.543, "tauc_gap_ev": 6.606, "bulk_modulus_gpa": 40.007, "shear_modulus_gpa": 24.795, "electronic_dielectric_constant": 2.354, "hse06_gap_between_levels_at_gamma_ev": 6.083, "failures": [], "structure_from_the_learned_potential": {"cubic_cell_side_angstrom": 11.361, "positions_angstrom": {"Al": [[8.932, 2.641, 3.433], [11.22, 2.216, 6.422], [0.497, 6.154, 9.538], [1.411, 9.347, 3.019]], "B": [[1.749, 6.277, 7.204], [1.847, 9.496, 9.035]], "La": [[11.331, 0.796, 10.023], [6.655, 0.261, 3.379], [0.878, 9.284, 6.351], [6.121, 6.395, 6.365]], "O": [[0.184, 6.692, 11.115], [5.542, 9.839, 2.905], [0.037, 2.543, 0.059], [5.989, 3.306, 9.619], [0.833, 4.55, 1.848], [9.513, 10.085, 5.677], [7.417, 0.101, 6.219], [0.651, 2.497, 8.023], [4.212, 5.024, 6.252], [3.856, 9.563, 0.851], [7.459, 1.499, 10.758], [2.388, 0.128, 11.062], [6.694, 7.985, 10.296], [2.166, 4.936, 4.291], [7.285, 10.002, 8.535], [1.579, 4.899, 7.122], [3.405, 5.27, 2.089], [0.435, 8.12, 3.842], [2.895, 2.715, 11.237], [1.213, 9.763, 1.337], [7.941, 6.552, 8.599], [8.758, 5.599, 6.43], [4.177, 4.936, 10.516], [9.768, 7.879, 6.96], [5.024, 2.572, 3.304], [10.317, 2.771, 2.461], [8.861, 1.116, 4.42], [7.379, 2.684, 2.599], [2.803, 9.303, 8.025], [1.375, 7.007, 8.264], [2.061, 11.111, 6.356], [10.218, 6.965, 2.052], [8.964, 6.937, 11.088], [6.313, 1.063, 8.343], [2.132, 9.036, 10.291], [4.27, 6.56, 4.29], [10.021, 0.988, 6.846], [4.914, 9.642, 9.499], [10.571, 3.75, 6.103], [4.887, 7.759, 7.543], [2.267, 6.874, 6.076], [9.211, 7.948, 4.269], [4.953, 7.443, 1.948], [1.04, 10.669, 4.115], [10.435, 5.791, 8.607], [0.685, 10.075, 8.682], [0.947, 1.795, 5.154], [5.12, 10.386, 7.043], [7.295, 8.348, 5.967], [1.522, 4.589, 9.707], [2.436, 2.854, 2.73], [8.603, 4.055, 4.391], [6.951, 10.389, 11.133], [4.827, 1.099, 10.496], [3.062, 8.865, 3.235], [8.07, 0.221, 1.731], [5.631, 3.567, 0.853], [9.971, 4.715, 0.646], [10.626, 5.825, 4.485], [3.131, 3.215, 8.662], [6.803, 5.488, 10.799], [5.915, 5.082, 2.922], [9.524, 11.278, 10.828], [3.266, 0.824, 4.187], [3.934, 0.999, 1.629]], "Si": [[7.651, 6.727, 10.217], [2.392, 9.887, 0.269], [10.492, 7.194, 3.618], [4.362, 8.959, 2.295], [9.321, 6.459, 7.704], [1.831, 0.475, 4.951], [6.526, 11.042, 7.522], [3.605, 1.828, 2.992], [1.656, 3.714, 8.191], [4.634, 6.109, 2.759], [3.202, 5.737, 5.258], [6.053, 3.537, 2.422], [8.089, 0.154, 0.139], [9.682, 4.773, 5.302], [3.019, 3.89, 10.153], [6.176, 1.703, 9.812], [10.213, 6.318, 0.576], [9.015, 0.292, 5.813], [5.693, 4.359, 10.806], [3.544, 1.228, 0.074], [2.151, 4.441, 2.746], [10.979, 3.554, 1.239], [8.835, 8.568, 5.716], [4.429, 9.215, 7.993], [6.48, 9.511, 9.896]]}}, "structure_relaxed_by_dft": {"cubic_cell_side_angstrom": 11.354, "positions_angstrom": {"Al": [[8.94, 2.619, 3.408], [11.21, 2.223, 6.426], [0.502, 6.159, 9.538], [1.413, 9.337, 3.019]], "B": [[1.756, 6.281, 7.202], [1.843, 9.473, 9.03]], "La": [[11.301, 0.778, 9.987], [6.647, 0.256, 3.377], [0.884, 9.269, 6.341], [6.11, 6.392, 6.38]], "O": [[0.187, 6.696, 11.116], [5.544, 9.827, 2.911], [0.06, 2.551, 0.016], [5.957, 3.295, 9.612], [0.83, 4.547, 1.821], [9.52, 10.08, 5.692], [7.419, 0.094, 6.22], [0.658, 2.494, 8.017], [4.209, 5.032, 6.221], [3.868, 9.574, 0.842], [7.44, 1.508, 10.766], [2.381, 0.127, 11.055], [6.679, 7.978, 10.304], [2.143, 4.948, 4.274], [7.276, 9.979, 8.532], [1.596, 4.899, 7.123], [3.403, 5.262, 2.076], [0.449, 8.107, 3.845], [2.907, 2.719, 11.241], [1.222, 9.746, 1.339], [7.948, 6.565, 8.603], [8.745, 5.597, 6.425], [4.175, 4.95, 10.512], [9.777, 7.869, 6.956], [5.013, 2.586, 3.307], [10.32, 2.747, 2.427], [8.868, 1.112, 4.415], [7.377, 2.679, 2.598], [2.793, 9.297, 8.013], [1.38, 7.012, 8.264], [2.03, 11.135, 6.38], [10.205, 6.942, 2.065], [8.955, 6.944, 11.097], [6.307, 1.051, 8.341], [2.137, 9.023, 10.285], [4.253, 6.565, 4.262], [10.008, 1.001, 6.851], [4.9, 9.641, 9.496], [10.561, 3.761, 6.133], [4.869, 7.743, 7.558], [2.259, 6.878, 6.064], [9.219, 7.959, 4.272], [4.961, 7.44, 1.925], [1.06, 10.655, 4.12], [10.441, 5.782, 8.598], [0.673, 10.048, 8.684], [0.925, 1.8, 5.142], [5.113, 10.37, 7.033], [7.299, 8.355, 5.98], [1.527, 4.595, 9.705], [2.425, 2.853, 2.732], [8.627, 4.035, 4.371], [6.933, 10.391, 11.129], [4.819, 1.077, 10.494], [3.065, 8.85, 3.217], [8.071, 0.225, 1.738], [5.62, 3.553, 0.852], [9.962, 4.707, 0.628], [10.624, 5.827, 4.503], [3.139, 3.212, 8.665], [6.809, 5.471, 10.78], [5.917, 5.085, 2.906], [9.5, 11.261, 10.8], [3.26, 0.835, 4.205], [3.924, 0.996, 1.64]], "Si": [[7.645, 6.728, 10.222], [2.395, 9.879, 0.267], [10.494, 7.187, 3.623], [4.368, 8.952, 2.279], [9.32, 6.45, 7.703], [1.822, 0.485, 4.959], [6.52, 11.023, 7.518], [3.598, 1.831, 3.0], [1.665, 3.712, 8.187], [4.634, 6.107, 2.738], [3.189, 5.746, 5.232], [6.052, 3.533, 2.418], [8.075, 0.159, 0.141], [9.678, 4.766, 5.304], [3.02, 3.895, 10.158], [6.16, 1.695, 9.808], [10.207, 6.313, 0.58], [9.014, 0.295, 5.811], [5.686, 4.354, 10.801], [3.539, 1.224, 0.08], [2.141, 4.44, 2.73], [10.977, 3.544, 1.208], [8.84, 8.565, 5.723], [4.42, 9.207, 7.991], [6.466, 9.503, 9.899]]}}, "run_times": ["melt and quench on the learned potential PET-MAD-S 1.6 (with VASP's single points, to correct its pressure), 6 runs (98 to 103 atoms): 6,355 to 7,536 s each on 4 vCPUs (AMD EPYC).", "r²SCAN+rVV10 relaxation in VASP, 6 runs (98 to 103 atoms): 402 to 936 s each on 16 vCPUs (AMD EPYC, Intel Xeon).", "r²SCAN response to a field in VASP, 4 runs (98 to 100 atoms): 1,456 to 2,805 s each on 16 vCPUs (AMD EPYC, Intel Xeon).", "r²SCAN+rVV10 force constants in VASP, 4 runs (98 to 100 atoms): 565 to 857 s each on 16 vCPUs (AMD EPYC, Intel Xeon).", "r²SCAN+rVV10 elastic constants in VASP, 6 runs (98 to 103 atoms): 1,068 to 1,400 s each on 16 vCPUs (AMD EPYC, Intel Xeon).", "HSE06 levels in VASP, 4 runs (98 to 100 atoms): 184 to 260 s each on 16 vCPUs (AMD EPYC, Intel Xeon).", "r²SCAN optical spectrum in VASP, 4 runs (98 to 100 atoms): 599 to 1,421 s each on 16 vCPUs (AMD EPYC, Intel Xeon).", "r²SCAN response to a field in VASP (again, by damped steps, as the Born charges had missed their sum rule) (98 atoms): 1,667 s on 16 vCPUs (Intel Xeon)."]}